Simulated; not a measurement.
{"formula": "La3Cu3Bi4", "space_group": "I-43d", "property": "point defect", "of": {"defect": "La on Cu's site"}, "method": {"name": "DD-RSH-CAM supercell at one k-point, with the atoms held where r²SCAN+rVV10 left them after a search in PBEsol, and corrected for its size", "program": "VASP 6.6.1, with our DFT code for the band gap and the permittivities, and pydefect 0.10.1 for the correction", "known_error": "This sort of defect wasn't checked systematically, but donors' levels deeper than 0.1 eV were 0.4 eV from measured ones on average, and anion vacancies' 0.2 eV."}, "notes": ["Those differ slightly, which adds to the error of any difference between the runs, and can by itself fail a check.", "Charges from +2 to −2 were calculated, in a supercell of 60 atoms whose images lie 10.0 Å apart. There, at one mean-value k-point, away from Γ, VASP relaxed 20 defect structures with PBEsol, and then, with r²SCAN+rVV10, the best at each charge that the defect held. A relaxation stops, often at its first step in the second functional, once it is predicted to gain under 4 meV more in the first or 8 meV in the second, and that gain is counted. One that runs out of steps may have up to 50 meV left. The size correction (after Kumagai and Oba) uses a static permittivity of 28, from our DFT code's perturbation theory with r²SCAN. That functional gives this crystal a direct gap of only 0.49 eV, so the permittivity is a rough one, from a coarse k-mesh that avoids the points of high symmetry.", "Only the nearest neighbours are listed, so longer bonds may be left out.", "The remaining notes are on the crystal's structure and ground state.", "The ground state's band edges weren't searched for again with spin–orbit coupling, so its gap with that may be too wide. The ground state's two gaps alone don't show whether spin–orbit coupling has inverted the bands.", "With spin–orbit coupling a gap in r²SCAN+rVV10 is usually too narrow, unless the bands are inverted, so it needn't be nearer the real one than the gap without."], "caution": "Some of these results are doubtful; see the notes after them.", "structure": {"cell": {"a": 10.024}, "sites": [["La", "12a", 0.375, 0, 0.25], ["Cu", "12b", 0.875, 0, 0.25], ["Bi", "16c", 0.0805, 0.0805, 0.0805]], "relaxed_in": "r²SCAN+rVV10", "starting_structure": "a calculated one from the Materials Project"}, "values": {"host_band_gap_eV": 0.3, "stable_charges": null, "transition_levels": [{"charges": "+2/+1", "above_valence_band_eV": null, "below_conduction_band_eV": null}, {"charges": "+1/0", "above_valence_band_eV": null, "below_conduction_band_eV": null}]}, "ground_state": {"method": "r²SCAN+rVV10", "program": "our DFT code", "energy_above_hull_meV_per_atom": 8, "magnetic_order": "none"}, "notes_on_the_results": {"notes": ["VASP then ran DD-RSH-CAM on four of the defect's structures and on the perfect cell, with the atoms held. Those are the states that were stable in r²SCAN or might become so, with any other spin that lay lowest in PBEsol but that neither of the two could hold, and the hybrid hasn't tested any other charge. The valence-band top is the perfect cell's highest level, moved by r²SCAN's step from its k-point to the true top, and the gap of 0.3 eV is DD-RSH-CAM's by our DFT code. These values leave out spin–orbit coupling, which narrows the ground state's gap by 0.21 eV. DD-RSH-CAM's share of exact exchange falls from 100% at short range to 4% at long range, which is the inverse of the crystal's electronic permittivity, and is half way between at 0.4 Å. In our tests DD-RSH-CAM gives Cu₂O its measured gap, but makes those of CuCl, CuBr and CuI 0.5 to 0.8 eV too wide.", "The study in r²SCAN has these doubts. At a charge of +1 the electron settles on La, whose empty 4f levels r²SCAN puts too low, so that charge's energy and levels aren't settled. Whether a charge more negative than +1 is stable isn't known, since that turns on an energy that this method can't give. The hybrid ran only on its structures, so a level beside a charge of +1 isn't settled here either.", "As the Fermi level rises through the gap, the defect's charge seems to go from +2 to +1, then 0. (+2/+1) is shallow: no deeper state of its electron was found, and a hydrogen-like model with a calculated band mass of 0.3 free-electron masses binds it by roughly 0.021 eV. (+1/0) is shallow: no deeper state of its electron was found, and a hydrogen-like model with a calculated band mass of 0.3 free-electron masses binds it by under 0.01 eV. No negative state was found to be stable in the gap (though the crossing (+2/−1) lies only 0.16 eV inside the conduction band).", "Counting from the valence-band top, the study from r²SCAN+rVV10's energies, in HSE06's gap of 0.5 eV, has (+2/+1) at 0.35 eV; (+1/0) at 0.48 eV. That puts (+2/+1) 0.19 eV and (+1/0) 0.05 eV below HSE06's conduction-band bottom. Not all of that study's levels are settled.", "At a charge of +2, it has 4 Bi at 3.01 to 3.04 Å and 4 La at 3.26 to 3.30 Å, where Cu had 4 Bi at 2.79 Å and 4 La at 3.07 Å.", "Where La has a partly filled d or f shell, its levels are less sure, since its structures and spins come from semilocal functionals, and a hybrid too can misplace such a shell. Much of the conduction-band bottom lies on La, whose 4f levels r²SCAN+rVV10 misplaces, so the defect's levels are less sure than usual.", "In r²SCAN another spin lay about as low at a charge of 0. The hybrid may not have been run with that spin, so such a charge may be more stable than it seems here.", "The remaining notes are on the crystal's structure and ground state.", "In r²SCAN+rVV10, a gap as narrow as this crystal's is often half the real one, or less."]}, "run_times": {"this_property": ["Our DFT code, r²SCAN DFPT permittivity and Born charges with their ground state (20 atoms, 5×5×5 k-mesh, further k-points of its own for the field's response): 2.4 min on 16 vCPUs (AMD EPYC).", "Our DFT code, RPA@r²SCAN dielectric matrix at one q-point with its ground state (20 atoms, 1 k-point, 2,101 empty bands, 100 eV screening cutoff): 35 s on 16 vCPUs (AMD EPYC).", "Our DFT code, DD-RSH-CAM single point (20 atoms, 3×3×3 k-mesh): 2.5 min on 16 vCPUs (Intel Xeon).", "Our DFT code, DD-RSH-CAM's screened stand-in single point with band energies (20 atoms, 3×3×3 k-mesh, bands at 1 k-point): 2.9 min on 16 vCPUs (AMD EPYC).", "Our DFT code, r²SCAN single point, 2 runs (20 atoms): 20 s (3×3×3 k-mesh) and 39 s (5×5×5 k-mesh) on 4 vCPUs (AMD EPYC).", "Our DFT code, r²SCAN single point with band energies (20 atoms, 4×4×4 k-mesh, bands at 20 k-points): 22 s on 16 vCPUs (AMD EPYC).", "Our DFT code, r²SCAN single point with band energies, 2 runs (20 atoms): 52 s (4×4×4 k-mesh, bands at 9 k-points) and 57 s (32 k-points, bands at 4 k-points) on 4 vCPUs.", "Our DFT code, HSE06 single point with band energies (20 atoms, 3×3×3 k-mesh, bands at 1 k-point): 3.3 min on 16 vCPUs (AMD EPYC).", "Our DFT code, r²SCAN DFPT permittivity and Born charges with their ground state (20 atoms, 3×3×3 k-mesh): 76 s on one H100 GPU.", "Our DFT code, r²SCAN DFPT Γ-point phonons with their ground state (20 atoms, 3×3×3 k-mesh): 2.3 min on one H100 GPU.", "pydefect, finite-size charge corrections, 23 runs: 2 to 4 s each on 4 vCPUs, summing to 53 s.", "Its runs, timed or not, include those on the perfect crystal, and the semilocal search for the defect's structures."]}}